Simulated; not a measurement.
{"formula": "SrGaPuO5", "space_group": "C2/c", "property": "effective masses", "method": {"name": "r²SCAN without spin–orbit coupling or phonons, as the bare bands' conductivity masses, averaged over each edge's carriers at 300 K", "program": "The DFT code and BoltzTraP2 26.3.1"}, "notes": ["A carrier's mass is the harmonic mean over directions.", "The distance to the next band is the least at one k-point, among the states within 0.1 eV of the edge.", "A density-of-states mass is that of one band with both spins which would hold as many carriers.", "The moments are held in their order, which a real crystal may have lost at 300 K. Another order, even of nearly the same energy, can halve or double a heavy mass.", "Values are capped at 50 mₑ. A heavier mass is only rough, and the interpolation's noise can make it far too light.", "In reality an actinide's 5f bands are much changed by spin–orbit coupling and by correlation, which are left out, so the figures for any edge that is made of them are only a rough guide.", "Coordinates of k are in the reciprocal axes of the conventional cell.", "The remaining notes are on the crystal's structure and ground state.", "A partly filled 5f shell has several states in r²SCAN, and a calculation can end in one that is up to 0.1 eV per atom above the lowest, with another gap and another ranking of the magnetic orders.", "r²SCAN puts the filled 5f levels of plutonium too high and the empty ones too low, so the real gap may be much wider than r²SCAN's, as it was by 1.5 to 2 eV in our tests of three dioxides.", "r²SCAN can choose the wrong magnetic order, or give one to a crystal that really has none."], "caution": "Some of these results are doubtful; see the notes after them.", "values": {"electron_mass_mₑ": "over 50", "electron_masses_by_direction_mₑ": {"at 6° from c": "over 50", "along b": "over 50", "at 6° from the normal to the bc plane": "over 50"}, "electron_density_of_states_mass_mₑ": 24, "effective_density_of_conduction_states_at_300_K_per_cm3": 2.9e+21, "conduction_bottom_at": "zone-boundary point k = (0, 1, 0)", "distance_to_the_next_conduction_band_of_its_spin_eV": 0.0, "distance_to_the_conduction_bottom_of_the_other_spin_eV": 0.43, "hole_mass_mₑ": 3.8, "hole_masses_by_direction_mₑ": {"at 3° from c": 2.0, "at 3° from the normal to the bc plane": 3.7, "along b": "over 50"}, "hole_density_of_states_mass_mₑ": 4.1, "effective_density_of_valence_states_at_300_K_per_cm3": 2.1e+20, "valence_top_at": "zone-boundary point k = (0, 1, 0)", "distance_to_the_next_valence_band_of_its_spin_eV": 0.21, "distance_to_the_valence_top_of_the_other_spin_eV": 1.12}, "structure": {"cell": {"a": 7.071, "b": 9.588, "c": 7.748, "beta": 113.41}, "sites": [["Sr", "4e", 0, 0.3365, 0.25], ["Ga", "4e", 0, 0.6847, 0.25], ["Pu", "4a", 0, 0, 0], ["O", "4e", 0, 0.0813, 0.25], ["O", "8f", 0.1067, 0.2064, 0.6136], ["O", "8f", 0.1858, 0.4402, 0.9144]], "relaxed_in": "r²SCAN", "starting_structure": "a calculated one from the Alexandria database"}, "ground_state": {"method": "r²SCAN", "program": "dft", "energy_above_hull_meV_per_atom": 60, "magnetic_order": "ferromagnetic"}, "notes_on_the_results": {"notes": ["Electrons, whose edge lies at the zone-boundary point k = (0, 1, 0): 54 mₑ at 6° from c, 290 along b and 350 at 6° from the normal to the bc plane, with a harmonic mean of 120. Their density-of-states mass, that of one band with both spins which would hold as many carriers as all their valleys do, is 23.9 mₑ. At the edge's own wavevector, the next band of its spin lies 0.04 eV higher. Among the states within 0.1 eV of the edge, that vertical distance falls to zero. The other spin's edge lies about 0.43 eV higher.", "Holes, whose edge lies at the zone-boundary point k = (0, 1, 0): 2.00 mₑ at 3° from c, 3.73 at 3° from the normal to the bc plane and 73 along b, with a harmonic mean of 3.83. Their density-of-states mass, that of one band with both spins which would hold as many carriers as all their valleys do, is 4.10 mₑ. At the edge's own wavevector, the next band of its spin lies 0.31 eV lower. Among the states within 0.1 eV of the edge, that vertical distance falls to about 0.21 eV. The other spin's edge lies about 1.12 eV lower.", "HSE06 puts the conduction bottom at Γ, so the electrons' masses may differ from these.", "HSE06 puts the valence top at zone-boundary point k = (0.5, 0.5, 0), so the holes' masses may differ from these.", "The gap of these bands, 1.11 eV, is well under HSE06's, 2.67, so their edges may be other states than the real ones, or have other shapes.", "The remaining notes are on the crystal's structure and ground state.", "The ground state's moments on plutonium are the spins alone, without the orbital moments that spin–orbit coupling brings. The real moments on plutonium, and their order, may be quite different, or they may vanish."], "on_the_method": {"known_error": "We have no test on magnets or on bands as narrow as its electrons' and holes', whose masses depend strongly on the functional, and whose real carriers often hop as small polarons."}}, "run_times": {"this_property": ["r²SCAN single point with band energies, 6 runs (16 atoms, 240 k-points, spin-polarised): from 2.0 min (bands at 1 k-point) to 4.6 min (bands at 320 k-points) on 16 vCPUs (Intel Xeon), summing to 18 min.", "BoltzTraP2, band interpolation and Boltzmann transport (16 atoms, 11 bands, 382 irreducible k-points): 6 s on 4 vCPUs (AMD EPYC).", "Together these used 4.7 vCPU-hours."]}}